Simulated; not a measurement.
{"material": "amorphous Si₇₄H₂₆ at 1.986 g/cm³", "family": "covalent amorphous films", "design": {"base": "Si", "second": "H", "second_percent": 26, "third": null, "third_percent": 0, "fourth": null, "fourth_percent": 0, "packing": 90}, "nominal_atomic_percent": {"H": 26.0, "Si": 74.0}, "method": "One cell of this glass, which learned potentials quenched from the melt and DFT then relaxed. One cell's values scatter about the glass's. Springs hindered gas molecules from forming while it was hot, and where there is Si they also hinder any O from bonding to C or H. The density is an input. So fast a quench leaves far more dangling bonds than a real film has, and the composition may really crystallise or unmix. VASP then calculated the cells in r²SCAN+rVV10 at one k-point, without spin. A cell counts as relaxed if no force is over 0.15 eV/Å. A learned potential proposes how the ions follow a strain or a field, and directions in which it slides are pinned. That can leave one cell's modulus a fifth too high. The moduli are Voigt's averages, an upper bound. Neighbours are counted within 0.4 Å of the sum of their covalent radii but not across four-membered rings, and their means are over the atoms other than hydrogen. The mean bond length averages each kind of bond's median, and leaves out bonds to hydrogen. The formation energy is from the elements' crystals and molecules, whose runs had their own cutoff and k-meshes, with no correction. The electrons' responses are plain r²SCAN's. The spectrum is of independent electrons on a finer mesh, with the empty bands raised by HSE06's shift. The index is at 633 nm, from ε∞ in a finite field, with that spectrum's dispersion. A defect's absorption can pull a cell's index below √ε∞.", "check_against_measurements": {"summary": "Against measurements on deposited films, at their measured densities, this method's mean error, and its root-mean-square error in a change, were: Young's modulus 15% high and 31% (9 cases, and 4 with no value); index 31% high and 76% (10 cases, and 7 with no value); dielectric constant κ 4% low and 23% (13 cases, and 1 with no value). Over amorphous materials of all sorts, they were 1% high and 2% for 50 bond lengths, and 1% high and 13% for 53 coordination numbers. The index did no better than predicting no change. No formation energy or thermal conductivity was compared.", "properties": {"Young's modulus": {"bar": "missed, with an error in a change of 31%, against a bar of 22% and 143% for predicting no change", "least_change_taken_as_resolved": "37%"}, "dielectric constant κ": {"bar": "missed, with an error in a change of 23%, against a bar of 15% and 40% for predicting no change", "least_change_taken_as_resolved": "27%"}, "mean bond length": {"bar": "missed, with an error in a change of 2.7% among films, against a bar of 2% and 22% for predicting no change", "least_change_taken_as_resolved": "4%"}, "mean coordination number": {"bar": "missed, with an error in a change of 13% (15% among films), against a bar of 10% and 69% for predicting no change", "least_change_taken_as_resolved": "17%"}}, "failed": {"refractive index": "an error in a change of 76%, against a bar of 3.5% and 18% for predicting no change"}}, "atoms_in_the_cell": {"H": 32, "Si": 91}, "density_g_per_cm3": 1.986, "youngs_modulus_gpa": 73.036, "mean_coordination": 3.978, "mean_bond_length_angstrom": 2.355, "formation_energy_ev_per_atom": 0.208, "pressure_gpa": -0.114, "bulk_modulus_gpa": 45.792, "shear_modulus_gpa": 29.589, "hse06_gap_between_levels_at_gamma_ev": 0.406, "failures": ["It gave no response to a field. Its gap in r²SCAN is under 0.25 eV, which is too narrow for a finite field."], "structure_from_the_learned_potential": {"cubic_cell_side_angstrom": 12.934, "positions_angstrom": {"H": [[10.554, 2.711, 2.609], [4.318, 5.308, 2.214], [11.994, 2.714, 11.674], [9.572, 6.757, 12.414], [10.213, 12.016, 11.383], [8.897, 5.751, 3.494], [8.127, 10.553, 9.074], [0.23, 9.681, 12.263], [9.388, 11.599, 8.163], [10.723, 5.708, 7.757], [11.754, 6.141, 9.849], [8.579, 7.37, 9.176], [8.764, 1.452, 1.163], [11.791, 7.637, 7.37], [9.159, 9.91, 6.228], [8.348, 4.034, 1.971], [11.332, 6.132, 1.402], [10.896, 10.805, 0.14], [9.798, 7.536, 2.728], [7.562, 8.56, 11.429], [9.894, 9.813, 11.105], [8.003, 12.87, 11.03], [6.836, 10.323, 6.186], [12.184, 3.398, 1.805], [9.804, 8.723, 0.276], [0.198, 8.283, 9.592], [2.474, 6.064, 2.173], [1.187, 12.635, 11.335], [11.032, 1.865, 0.542], [11.805, 10.704, 9.014], [10.995, 12.632, 1.636], [12.609, 6.662, 11.934]], "Si": [[1.716, 4.061, 11.038], [1.387, 1.537, 0.5], [7.789, 6.256, 9.796], [6.527, 1.441, 2.546], [7.42, 9.251, 2.062], [3.019, 12.755, 3.351], [9.499, 8.932, 3.156], [3.656, 2.16, 0.719], [1.417, 9.178, 0.093], [12.878, 9.429, 5.014], [2.548, 7.55, 7.5], [6.288, 6.508, 0.182], [3.336, 4.25, 12.706], [0.384, 2.132, 11.31], [9.436, 0.324, 11.177], [9.849, 3.542, 9.616], [2.078, 6.531, 5.408], [5.4, 12.066, 8.894], [12.875, 11.604, 8.484], [2.615, 11.116, 0.464], [12.902, 11.46, 6.089], [11.34, 12.646, 4.781], [11.743, 9.808, 2.949], [4.179, 5.523, 5.651], [1.837, 1.488, 5.976], [6.952, 0.709, 8.146], [5.315, 4.901, 11.707], [9.981, 2.828, 3.977], [10.297, 1.291, 9.246], [9.671, 5.028, 4.543], [6.706, 10.157, 9.22], [6.278, 12.724, 0.841], [6.911, 3.518, 4.916], [0.51, 8.433, 2.108], [11.454, 7.874, 5.939], [8.362, 5.961, 12.076], [4.05, 2.376, 8.825], [5.334, 1.251, 12.237], [2.152, 12.184, 5.543], [11.484, 5.068, 8.859], [7.001, 3.784, 2.559], [12.474, 6.348, 2.339], [5.504, 6.686, 9.626], [4.239, 1.854, 3.062], [4.482, 11.568, 1.885], [4.154, 9.089, 6.744], [0.46, 4.228, 7.757], [6.641, 2.992, 11.356], [3.528, 11.262, 7.325], [0.016, 2.031, 7.325], [1.667, 8.507, 9.45], [11.983, 12.068, 2.596], [2.018, 10.801, 9.166], [4.024, 1.837, 6.572], [8.012, 4.358, 8.44], [12.573, 0.871, 9.296], [4.913, 7.828, 11.638], [5.785, 10.305, 3.353], [6.372, 2.785, 9.051], [7.561, 10.76, 0.298], [2.535, 4.173, 8.891], [6.076, 8.341, 7.859], [11.742, 6.012, 4.582], [1.498, 5.305, 1.343], [2.498, 11.963, 11.153], [6.815, 11.456, 5.2], [8.861, 3.672, 11.796], [0.8, 2.808, 4.335], [8.054, 5.092, 6.226], [3.968, 5.801, 8.054], [7.333, 7.343, 6.036], [9.735, 10.055, 12.558], [0.536, 4.83, 5.508], [9.112, 0.036, 7.647], [1.23, 12.553, 1.791], [9.274, 8.622, 5.486], [4.261, 8.869, 4.411], [8.953, 12.616, 5.328], [4.613, 3.336, 4.935], [2.526, 7.759, 11.543], [5.445, 12.918, 6.51], [8.059, 1.574, 4.335], [9.65, 1.821, 0.031], [0.712, 3.194, 1.99], [5.609, 6.945, 4.418], [6.467, 9.592, 11.467], [4.15, 0.488, 10.356], [1.024, 6.014, 12.079], [11.734, 1.947, 5.261], [5.737, 5.744, 2.329], [1.908, 8.437, 4.033]]}}, "structure_relaxed_by_dft": {"cubic_cell_side_angstrom": 12.934, "positions_angstrom": {"H": [[10.593, 2.727, 2.614], [4.325, 5.249, 2.281], [11.981, 2.737, 11.649], [9.544, 6.792, 12.403], [10.448, 12.082, 11.365], [8.848, 5.778, 3.517], [8.139, 10.528, 9.053], [0.212, 9.741, 12.222], [9.383, 11.595, 8.232], [10.704, 5.668, 7.674], [11.709, 6.201, 9.789], [8.596, 7.373, 9.202], [8.779, 1.424, 1.13], [11.788, 7.603, 7.392], [9.176, 9.949, 6.172], [8.374, 3.995, 1.968], [11.309, 6.1, 1.408], [10.859, 10.824, 0.181], [9.849, 7.503, 2.734], [7.586, 8.569, 11.419], [9.854, 9.87, 11.117], [8.134, 12.737, 11.064], [6.835, 10.322, 6.182], [12.184, 3.424, 1.771], [9.792, 8.703, 0.278], [0.173, 8.327, 9.613], [2.502, 6.078, 2.205], [1.163, 12.601, 11.344], [11.08, 1.867, 0.574], [11.806, 10.721, 9.051], [10.952, 12.62, 1.643], [12.664, 6.738, 11.918]], "Si": [[1.699, 4.084, 11.053], [1.374, 1.507, 0.494], [7.777, 6.267, 9.803], [6.513, 1.448, 2.552], [7.364, 9.12, 2.045], [2.997, 12.768, 3.363], [9.479, 8.892, 3.143], [3.65, 2.114, 0.702], [1.382, 9.192, 0.054], [12.865, 9.423, 5.026], [2.527, 7.565, 7.483], [6.247, 6.475, 0.151], [3.349, 4.208, 12.702], [0.376, 2.135, 11.304], [9.536, 0.305, 11.187], [9.861, 3.551, 9.604], [2.082, 6.533, 5.398], [5.406, 12.072, 8.908], [12.876, 11.611, 8.501], [2.608, 11.104, 0.477], [12.888, 11.449, 6.107], [11.341, 12.644, 4.788], [11.712, 9.798, 2.971], [4.188, 5.521, 5.656], [1.844, 1.488, 5.948], [6.931, 0.732, 8.133], [5.33, 4.819, 11.667], [9.992, 2.848, 3.971], [10.298, 1.302, 9.225], [9.658, 5.04, 4.538], [6.71, 10.156, 9.219], [6.273, 12.704, 0.865], [6.922, 3.508, 4.917], [0.484, 8.458, 2.086], [11.453, 7.86, 5.964], [8.346, 5.965, 12.088], [4.042, 2.393, 8.846], [5.361, 1.228, 12.242], [2.134, 12.175, 5.555], [11.469, 5.095, 8.821], [7.022, 3.79, 2.566], [12.452, 6.362, 2.339], [5.496, 6.71, 9.627], [4.224, 1.857, 3.062], [4.463, 11.575, 1.903], [4.147, 9.104, 6.74], [0.463, 4.254, 7.741], [6.7, 2.937, 11.379], [3.529, 11.277, 7.331], [0.02, 2.052, 7.303], [1.648, 8.508, 9.442], [11.954, 12.063, 2.597], [2.038, 10.803, 9.175], [4.015, 1.836, 6.586], [8.009, 4.364, 8.443], [12.587, 0.892, 9.277], [4.916, 7.843, 11.629], [5.787, 10.278, 3.336], [6.366, 2.802, 9.078], [7.538, 10.738, 0.343], [2.525, 4.189, 8.905], [6.066, 8.343, 7.849], [11.733, 6.014, 4.581], [1.49, 5.346, 1.386], [2.498, 11.959, 11.163], [6.813, 11.441, 5.177], [8.904, 3.677, 11.796], [0.795, 2.794, 4.303], [8.044, 5.101, 6.229], [3.959, 5.819, 8.056], [7.326, 7.354, 6.027], [9.709, 10.053, 12.587], [0.541, 4.822, 5.477], [9.09, 0.013, 7.669], [1.204, 12.53, 1.805], [9.276, 8.623, 5.485], [4.232, 8.885, 4.413], [8.962, 12.611, 5.347], [4.617, 3.332, 4.944], [2.528, 7.771, 11.531], [5.445, 12.922, 6.483], [8.083, 1.573, 4.321], [9.701, 1.827, 0.034], [0.715, 3.207, 1.963], [5.599, 6.962, 4.403], [6.483, 9.602, 11.477], [4.137, 0.504, 10.366], [1.043, 6.029, 12.116], [11.72, 1.95, 5.261], [5.736, 5.737, 2.317], [1.885, 8.44, 4.017]]}}, "run_times": ["melt and quenches on learned NEPs in LAMMPS, and an anneal on PET-MAD-S 1.6, 6 runs (123 atoms): 5,320 to 6,739 s each on 4 vCPUs (AMD EPYC).", "r²SCAN+rVV10 relaxation in VASP, 6 runs (123 atoms): 276 to 482 s each on 16 vCPUs (AMD EPYC, Intel Xeon).", "r²SCAN response to a field in VASP, 2 runs (123 atoms): 480 to 2,360 s each on 16 vCPUs (AMD EPYC, Intel Xeon).", "r²SCAN+rVV10 force constants in VASP, 2 runs (123 atoms): 620 to 671 s each on 16 vCPUs (AMD EPYC, Intel Xeon).", "r²SCAN+rVV10 elastic constants in VASP, 6 runs (123 atoms): 522 to 1,026 s each on 16 vCPUs (AMD EPYC, Intel Xeon).", "HSE06 levels in VASP, 4 runs (123 atoms): 78 to 216 s each on 16 vCPUs (AMD EPYC, Intel Xeon).", "r²SCAN optical spectrum in VASP, 4 runs (123 atoms): 214 to 565 s each on 16 vCPUs (AMD EPYC, Intel Xeon).", "r²SCAN response to a field in VASP, with no result, 2 runs: 41 to 95 s each on 16 vCPUs (AMD EPYC, Intel Xeon)."]}